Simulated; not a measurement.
{"formula": "Li2SrNb2O7", "space_group": "I4/mmm", "property": "band gap", "method": {"name": "HSE06, without phonons or spin–orbit coupling, but for the values that name the coupling", "program": "dft", "known_error": "In our tests on 25 oxides of early transition metals to which it gave 2 to 4 eV, HSE06 missed the measured gap, mostly an edge of absorption, by 0.4 eV on average, and was usually too wide."}, "notes": ["Coordinates of k are in the reciprocal axes of the conventional cell.", "The remaining notes are on the crystal's structure and ground state.", "A measured crystal that otherwise matches it is reported with a distortion to a lower symmetry, which the calculated one lacks."], "values": {"band_gap_eV": 2.98, "gap_type": "indirect", "valence_top_at": "zone-boundary point k = (0.5, 0.5, 0)", "conduction_bottom_at": "Γ", "least_direct_gap_eV": 3.47, "least_direct_gap_at": "Γ", "band_gap_with_spin_orbit_eV": 2.98}, "structure": {"cell": {"a": 3.959, "c": 18.013}, "sites": [["Li", "4d", 0, 0.5, 0.25], ["Sr", "2a", 0, 0, 0], ["Nb", "4e", 0, 0, 0.3837], ["O", "2b", 0, 0, 0.5], ["O", "4e", 0, 0, 0.2801], ["O", "8g", 0, 0.5, 0.1058]], "relaxed_in": "r²SCAN", "starting_structure": "a calculated one from the Materials Project"}, "ground_state": {"method": "r²SCAN", "program": "dft", "energy_above_hull_meV_per_atom": 11, "band_gap_eV": 2.04, "magnetic_order": "none"}, "notes_on_the_results": {"notes": ["Spin–orbit coupling doesn't change the gap in r²SCAN on this structure, and so is taken not to change HSE06's."]}, "run_times": {"this_property": ["HSE06 single point with band energies (12 atoms, 64 k-points, bands at 2 k-points): 16 s on 16 vCPUs (AMD EPYC).", "r²SCAN+SOC single point with band energies (12 atoms, 64 k-points, with a search for the band edges over many further k-points): 7 s on 16 vCPUs (AMD EPYC).", "Together these used 6.1 vCPU-minutes.", "Of these, the runs added for a study of the band edges with spin–orbit coupling (methods run: r²SCAN+SOC) used 1.9 vCPU-minutes.", "A calculation may also rest on runs that weren't added for it."]}}